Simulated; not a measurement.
{"capacitor": "A film of polar (Pca2₁) HfO₂ (001), 8 cation planes thick, at the polar bulk's lattice, between Ag(111) electrodes", "model": "It's a periodic stack at 0 K, which starts as one domain with abrupt, coherent interfaces, though the search may move their outermost anions. One slab of the electrode joins the film's top to the next image's bottom, which shorts the capacitor. The cell's area is 78.5 Å², each plane has 6 of the film's cations, and the electrodes are strained onto it. Unless a change is named, the film starts stoichiometric, with each face ending in half of a plane of O, one for each outermost cation. Polarisation is counted from the cubic fluorite's, with every O kept between its two planes of cations.", "method": "Plane-wave PAW DFT in VASP 6.6.1 at 520 eV, with 2 irreducible k-points, Gaussian smearing of 0.15 eV and no spin. For each face the learned potential PET-MAD proposed structures, from a basin-hopping search of the registry and the outermost atoms' places, at one orientation of the electrode. Where it found several low ones, they were ranked by three DFT steps each, in a film of 6 cation planes whose middle was held as in the bulk. The whole stack's atoms and its third cell vector were then relaxed in r²SCAN+rVV10, with PET-MAD proposing the steps. Every other method is a single point on that structure. A barrier is the distance from the Fermi level to the film's band edge, extrapolated to its outermost cations along the straight line of the electrostatic potential at its middle's atoms, whose slope is the field. In a polar (001) fluorite that line is fitted with a tail from each face, which falls to 31% a plane, so its field is the one that the middle would have without the faces' distortions. r²SCAN+rVV10's edges are those of a crystal that repeats the film's middle, on a Γ-centred mesh and without spin–orbit coupling. Each other method's edges are those, moved by its difference from r²SCAN+rVV10 in the bulk. r²SCAN+rVV10, PBEsol, LDA and RPBE, whose gaps are too small, are each self-consistent in the whole stack, as is TASK, whose gap is wider. The values with HSE06's edges keep r²SCAN+rVV10's potential and Fermi level in the stack. The polarisation is the Berry phase of the crystal that repeats the middle, and the displacement field adds the electrons' response to the film's field, by PBEsol's optical permittivity. A layer's offset is null where it lacks a fifth or more of the bulk's anions. A contact is a pair within 1.2 times the sum of its covalent radii, and isn't a bond where anions lie between two metals.", "known_errors": "These ideal interfaces miss our marks against measured ones, which are rough, oxidised and full of defects. Our 52 barriers with HSE06's edges are a mean of 0.6 eV (28%) off, counting three that we couldn't calculate as wholly wrong, and their changes between electrodes 0.47 eV (94%), with 71% of signs right. In GaN the Fermi level always came out too near the valence band, by up to 1.2 eV. In our own tests, HSE06 in the whole stack differed from its edges alone by a mean of 0.15 eV, and by up to 0.7 (25%). An electrode twice as thick moved two stacks' barriers by up to 0.07 eV (3%), and Quantum ESPRESSO matched VASP's PBEsol barriers to a mean of 0.01 eV (under 1%). The barriers' changes on switching also miss our mark. Eight are a mean of 0.7 eV (130%) from measured ones, which is worse than guessing no change. SrRuO₃'s screening length on BaTiO₃ is 2.1 and 3.4 times two measured ones. An electrode twice as thick moved two stacks' changes by 0.05 eV (14 and 10%). Faces of nearly the same energy can have very different barriers, and the search can miss a lower one. Between HfO₂, Hf₀.₅Zr₀.₅O₂ and ZrO₂ on one electrode, beyond the usual shift between those films, 30% of the barriers differed by over 0.25 eV (14% of their mean), and the worst by 2.5 eV, which can reverse the change on switching. So such a difference may come from the face that was found, and not from the film or electrode.", "numerical_checks": "The relaxation took 7 DFT points, and left a largest force of 0.029 eV/Å. With the faces' tails fitted, r²SCAN+rVV10's voltage across the film, as the top's barrier less the bottom's, is -0.03 V, where a plain line gives -0.35. A single point with spin ended with no moment over 0.05 µB. A finer k-mesh moves PBEsol's barriers by up to 0.018 eV (0.4% of its gap), and the voltage across the film from -0.063 to -0.064 V (by 3%).", "the_film's_bulk": {"lattice": "stress-free", "atoms_in_its_cell": 12, "that_cell's_r²SCAN+rVV10_edges_A": [5.221, 5.012, 5.035], "angles_deg": [90.0, 90.0, 90.0], "gaps_eV": {"r²SCAN+rVV10": 4.95, "PBEsol": 4.36, "LDA": 4.28, "RPBE": 4.54, "TASK": 5.82, "HSE06": 6.12}, "the_polar_phase's_r²SCAN+rVV10_polarisation_across_the_film_uC_per_cm2": 54.8, "its_PBEsol_optical_permittivity": 5.0}, "the_electrodes": {"crystal": "fcc Ag", "face": "Ag(111)", "r²SCAN+rVV10_bulk_a_b_c_A": [4.084, 4.084, 4.084], "principal_strains_to_fit_the_film_percent": [4.4, 4.1], "atomic_planes": 5, "atoms_in_its_first_plane": {"Ag": 10}}, "on_switching": {"about": "The downward state is the upward one inverted. Each polarity has its own lowest interfaces, so these include any change in their bonding or registry, which a real electrode may not follow. The effective screening length is ε₀ times the barrier's change over the displacement field's, and is negative where that bonding outweighs the imperfect screening.", "either_electrode": {"electron_barrier_with_the_polarisation_pointing_away_less_towards_it_eV": {"r²SCAN+rVV10": 0.03, "PBEsol": 0.06, "LDA": 0.07, "RPBE": 0.04, "TASK": 0.05, "the_methods_agree_in_sign": "too close to tell", "PBEsol_on_a_finer_k-mesh": 0.06}, "r²SCAN+rVV10_effective_screening_length_A": 0.002}}, "polarised_upwards": {"outcome": "It stays polar, with 99% of the bulk's polarisation across its middle.", "between_the_outermost_cation_planes_A": 17.43, "barriers_at_the_bottom_and_top_eV": {"HSE06's edges on r²SCAN+rVV10's line-up": {"for_electrons": [2.92, 2.89], "for_holes": [3.21, 3.24]}, "r²SCAN+rVV10": {"for_electrons": [2.49, 2.46], "for_holes": [2.46, 2.49]}, "PBEsol": {"for_electrons": [2.25, 2.19], "for_holes": [2.12, 2.18]}, "LDA": {"for_electrons": [2.17, 2.09], "for_holes": [2.12, 2.19]}, "RPBE": {"for_electrons": [2.34, 2.3], "for_holes": [2.21, 2.25]}, "TASK": {"for_electrons": [2.95, 2.91], "for_holes": [2.87, 2.92]}, "PBEsol_on_a_finer_k-mesh": {"for_electrons": [2.27, 2.21], "for_holes": [2.1, 2.17]}}, "upward_field_in_the_film_MV_per_cm": {"r²SCAN+rVV10": -0.2, "PBEsol": -0.4, "LDA": -0.4, "RPBE": -0.2, "TASK": -0.3}, "r²SCAN+rVV10_in_the_middle": {"upward_polarisation_of_its_structure_at_no_field_uC_per_cm2": 54.2, "upward_displacement_field_uC_per_cm2": 54.1, "strain_across_the_film_percent": -0.1}, "r²SCAN+rVV10_cation_planes_from_the_bottom": {"height_A": [0.0, 2.49, 5.03, 7.54, 10.06, 12.56, 15.06, 17.43], "cations'_offset_above_their_layer's_anions_A": [null, 0.28, 0.29, 0.29, 0.29, 0.3, 0.33, null], "that_offset_in_the_bulk_A": [0.29, 0.29, 0.29, 0.29, 0.29, 0.29, 0.29, 0.29], "states_at_the_Fermi_level_per_eV_and_cation": [0.016, 0.0014, 8.9e-05, 9.9e-06, 3e-05, 0.00034, 0.003, 0.069], "cations'_mean_Bader_charge_e": [2.59, 2.66, 2.66, 2.66, 2.66, 2.66, 2.66, 2.48]}, "r²SCAN+rVV10_interfaces": {"bottom": {"outermost_cations_to_the_electrode's_first_plane_A": 3.09, "that_plane's_buckling_A": 0.25, "outermost_non-metals'_heights_beyond_those_cations_A": {"O": [1.14, 1.17, 1.2, 1.24, 1.25, 1.25]}, "contacts_from_the_film_to_the_electrode": [{"pair": "O–Ag", "per_nm2": 11.5, "shortest_and_mean_A": [2.12, 2.3]}, {"pair": "Hf–Ag", "per_nm2": 19.1, "shortest_and_mean_A": [3.33, 3.55]}], "Bader_charge_of_the_electrode's_nearer_half_e_per_nm2": 1.91, "outermost_non-metals'_mean_Bader_charges_e": {"O": -1.23}, "search": "PET-MAD relaxed 192 structures, and DFT tried 4. In J/m² over the chosen one they had 0.00, 0.00, 0.01, 0.11 in r²SCAN+rVV10, roughly, and -0.01, 0.00, 0.02, 0.07 on PET-MAD."}, "top": {"outermost_cations_to_the_electrode's_first_plane_A": 2.71, "that_plane's_buckling_A": 0.2, "outermost_non-metals'_heights_beyond_those_cations_A": {"O": [0.24, 0.29, 0.3, 0.35, 0.37, 0.37]}, "contacts_from_the_film_to_the_electrode": [{"pair": "O–Ag", "per_nm2": 3.8, "shortest_and_mean_A": [2.46, 2.46]}, {"pair": "Hf–Ag", "per_nm2": 22.9, "shortest_and_mean_A": [2.94, 3.27]}], "Bader_charge_of_the_electrode's_nearer_half_e_per_nm2": -1.55, "outermost_non-metals'_mean_Bader_charges_e": {"O": -1.27}, "search": "PET-MAD relaxed 192 structures, and DFT tried 4. In J/m² over the chosen one they had 0.00, 0.25, 0.38, 0.26 in r²SCAN+rVV10, roughly, and 0.00, 0.14, 0.19, 0.26 on PET-MAD."}}, "r²SCAN+rVV10_structure": {"formula": "O96Hf48Ag50", "cell_A": [[5.221, 0.0, 0.0], [0.0, 15.035, 0.0], [-0.138, 6.603, 32.295]], "only_these_atoms_are_printed": "those from 0.7 Å inside the outermost cations' planes to 3.7 Å outside", "atoms_x_y_z_A": "Ag 3.70 3.84 -3.26; Ag 1.11 14.48 -3.18; Ag 1.14 8.23 -3.17; Ag 3.72 9.92 -3.08; Ag 1.15 11.31 -3.05; Ag 3.79 12.75 -3.05; Ag 1.21 5.39 -3.04; Ag 3.79 6.84 -3.04; Ag 3.67 0.84 -3.03; Ag 1.05 2.33 -3.01; O 1.12 3.93 -1.25; O 3.88 8.63 -1.25; O 3.57 14.10 -1.24; O 1.27 9.19 -1.20; O 0.95 13.73 -1.17; O 3.74 3.85 -1.14; Hf 2.42 12.88 -0.02; Hf 5.03 14.95 -0.01; Hf 2.46 7.88 -0.01; Hf 5.08 9.93 0.00; Hf 5.06 4.92 0.01; Hf 2.44 2.87 0.02; O 3.31 11.07 0.54; O 0.70 6.75 0.56; O 0.68 1.71 0.60; O 3.31 6.08 0.64; O 3.31 1.08 0.66; O 0.72 11.70 0.69; Hf 2.78 0.16 17.43; Hf 0.18 12.63 17.43; Hf 2.80 10.22 17.43; Hf 0.18 2.58 17.44; Hf 0.17 7.62 17.44; Hf 2.78 5.19 17.44; O 4.67 0.77 17.67; O 4.66 5.81 17.72; O 2.05 6.99 17.74; O 2.04 12.00 17.78; O 2.04 1.94 17.80; O 4.65 10.86 17.81; Ag 4.48 14.78 20.03; Ag 1.85 13.50 20.04; Ag 4.44 8.86 20.08; Ag 1.85 4.34 20.15; Ag 1.82 7.44 20.16; Ag 4.44 5.87 20.17; Ag 4.46 3.00 20.19; Ag 1.83 1.39 20.19; Ag 4.41 11.92 20.21; Ag 1.82 10.29 20.23"}}, "run_times": ["r²SCAN+rVV10 relaxation of the film's bulk crystal in VASP (12 atoms): 678 s on 32 vCPUs (AMD EPYC).", "r²SCAN+rVV10, PBEsol, LDA, RPBE, TASK band edges of the film's bulk crystal in VASP (12 atoms): 100 s on 32 vCPUs (AMD EPYC).", "HSE06 band edges of the film's bulk crystal in VASP (12 atoms): 1,671 s on 32 vCPUs (AMD EPYC).", "r²SCAN+rVV10 Berry phases and PBEsol optical permittivity of the film's bulk crystal in VASP (12 atoms): 1,045 s on 32 vCPUs (AMD EPYC).", "r²SCAN+rVV10 relaxation of an electrode's bulk crystal in VASP (4 atoms): 285 s on 16 vCPUs (AMD EPYC).", "search for an interface's structure with the learned potential PET-MAD, 2 runs (122 atoms): 522 to 728 s each on 32 vCPUs (AMD EPYC, Intel Xeon).", "first relaxation of a capacitor with the learned potential PET-MAD, 8 runs (158 to 194 atoms): 20 to 40 s each on 8 vCPUs (AMD EPYC, Intel Xeon).", "r²SCAN+rVV10 relaxation of a capacitor in VASP, with steps from PET-MAD, 9 runs (158 to 194 atoms): 1,938 to 6,874 s each on 32 vCPUs (AMD EPYC, Intel Xeon).", "r²SCAN+rVV10 single point of a capacitor in VASP, with Bader charges by critic2 (194 atoms): 1,412 s on 32 vCPUs (Intel Xeon).", "PBEsol, LDA, RPBE single points of a capacitor in VASP (194 atoms): 2,285 s on 32 vCPUs (AMD EPYC).", "PBEsol single point of a capacitor in VASP (194 atoms): 1,852 s on 32 vCPUs (Intel Xeon).", "r²SCAN+rVV10 single point of a capacitor with spin in VASP (194 atoms): 4,688 s on 32 vCPUs (AMD EPYC).", "TASK single point of a capacitor in VASP (194 atoms): 1,509 s on 32 vCPUs (AMD EPYC).", "r²SCAN+rVV10 band edges and Berry phase of a crystal that repeats the film's middle in VASP (12 atoms): 108 s on 32 vCPUs (AMD EPYC)."]}